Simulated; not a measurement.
{"formula": "KFe2Br8", "space_group": "C2/m", "property": "orbital make-up of the electronic states", "method": {"name": "r²SCAN+U+rVV10 (U = 2.5 eV on Fe), with Löwdin's projections of the states", "program": "our DFT code", "known_error": "In our tests on eleven compounds of Cr to Ni, VASP's U, which acts on other orbitals than our DFT code's, gave the d states 1 to 9 points more of the valence edge, in one made the lowest empty state another band's, and moved the d states' centre up by up to 0.4 eV and the anion's p down by up to 0.6 in the five where those were compared, while another choice of orbitals often changes a share by 10 to 60% of itself."}, "notes": ["Our DFT code projects the states on free atoms' orbitals, made orthogonal by Löwdin's method, and our own script averages over energy, so counts and shares are approximate.", "A shell's centre is the mean energy of the middle 80% of its filled states, over all its element's atoms, and its marks are the means around their 10% and 90% points. Its count includes its share of the bonds, so a formally empty shell has one too.", "Energies are from the valence-band top, and states are counted down to −12 eV, or −17 for K 3p and Br 4p. A shell may have gaps between its marks, so its centre is a mean and needn't be a level. Weight in a distant band can pull a mark far out, and the centre too.", "The U lowers the filled states of the shell that it acts on and raises the empty ones, so these figures depend on its size.", "The shares of the highest filled and the lowest empty state are means over any states that are degenerate with them. Those within 0.3 eV can differ, since a flatter band nearby can outweigh that state.", "The rest of the states lies in shells that aren't named, such as most elements' outer s, or in no orbital, as between the atoms. Most metals' empty p shells aren't projected on, so their neighbours' counts and shares take in part of that weight.", "These states are calculated without spin–orbit coupling, which would split Br 4p.", "The remaining notes are on the crystal's structure and ground state.", "In our tests on five chlorides and bromides, the gap in r²SCAN with a U was up to 1.5 eV too narrow.", "r²SCAN+U+rVV10 can choose the wrong magnetic order, or give one to a crystal that really has none."], "caution": "The crystal's structure or ground state is in some doubt; see the notes after the results.", "values": {"filled_shells": {"K 3p": {"electrons_per_atom": 6.0, "centre_eV": -11.98, "lower_mark_eV": -12.0, "upper_mark_eV": -11.9}, "Fe 3d": {"electrons_per_atom": 6.0, "centre_eV": -5.34, "lower_mark_eV": -6.1, "upper_mark_eV": -1.4}, "Br 4p": {"electrons_per_atom": 5.4, "centre_eV": -1.41, "lower_mark_eV": -3.2, "upper_mark_eV": -0.3}}, "shares_within_0.3_eV_of_the_valence_band_top_percent": {"Br 4p": 96, "Fe 3d": 3, "the rest": 1}, "shares_within_0.3_eV_of_the_conduction_band_bottom_percent": {"Br 4p": 94, "Fe 3d": 3, "the rest": 3}, "shares_of_the_highest_filled_state_percent": {"Br 4p": 94, "Fe 3d": 5, "the rest": 1}, "shares_of_the_lowest_empty_state_percent": {"Br 4p": 93, "Fe 3d": 3, "the rest": 4}}, "structure": {"cell": {"a": 11.984, "b": 10.925, "c": 6.243, "beta": 100.68}, "sites": [["K", "2a", 0, 0, 0], ["Fe", "4i", 0.2403, 0, 0.6358], ["Br", "4i", 0.2581, 0, 0.2707], ["Br", "4i", 0.4394, 0, 0.782], ["Br", "8j", 0.1467, 0.1751, 0.7223]], "relaxed_in": "r²SCAN+U+rVV10 (U = 2.5 eV on Fe)", "starting_structure": "a calculated one from the Alexandria database"}, "ground_state": {"method": "r²SCAN+U+rVV10", "program": "our DFT code", "energy_above_hull_meV_per_atom": 115, "magnetic_order": "antiferromagnetic"}, "notes_on_the_results": {"notes": ["The highest energy at which K 3p holds most of the states is −11.90 eV, and the next band begins 5.80 eV above that.", "The remaining notes are on the crystal's structure and ground state.", "The crystal's relaxation moved far from the starting structure."]}, "run_times": {"this_property": ["Our DFT code, r²SCAN+U+rVV10 single point with density of states (22 atoms, 48 k-points, 245-point k-mesh for the density of states, spin-polarised): 76 s on 16 vCPUs (AMD EPYC)."]}}